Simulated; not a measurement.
{"formula": "CoPt2", "space_group": "Immm", "property": "electric field gradients and quadrupole couplings", "method": {"name": "r²SCAN", "program": "dft", "known_error": "These runs use the DFT code's usual PAW data, as the ground state did."}, "notes": ["The gradients are for atoms at rest. Vzz is the tensor's principal value of largest size. A coupling is the size of eQVzz/h, for the isotope's tabulated quadrupole moment Q (Stone, IAEA, INDC(NDS)-0833, 2021).", "Spin–orbit coupling is left out, which can move the gradients at and beside Pt. In our tests it moved some heavy elements' by next to nothing, and Bi's in Bi₂Se₃ by over half.", "We haven't compared a gradient at Pt with measurement, so the known error doesn't cover it.", "The gradients are those of the magnetic state, whose order, uneven filling of the orbitals or slight distortion can give a site a gradient or an asymmetry that the structure's symmetry forbids. Where it makes a site's atoms differ, the largest is given. An NQR line leaves out the hyperfine field of that order, which would split it.", "The remaining notes are on the crystal's structure and ground state.", "r²SCAN puts the magnetic metals Cr, Fe and Co too low in energy beside many of their compounds, so one that has been made can seem unstable, most of all where that element is among its competing phases.", "r²SCAN can give a metal moments that are too large, or that the real one lacks, and can choose the wrong order."], "caution": "Some of these results are doubtful; see the notes after them.", "structure": {"cell": {"a": 2.708, "b": 3.774, "c": 8.272}, "sites": [["Co", "2a", 0, 0, 0], ["Pt", "4i", 0, 0, 0.3391]], "relaxed_in": "r²SCAN", "starting_structure": "a calculated one from the Alexandria database"}, "values": {"sites": {"Co": {"Vzz_1e21_V_per_m2": -3.75, "asymmetry": 0.83, "isotope": "59Co", "quadrupole_coupling_size_MHz": 38.1, "highest_NQR_line_MHz": 7.56}, "Pt": {"Vzz_1e21_V_per_m2": 3.49, "asymmetry": 0.52, "Vzz_axis": "along b"}}}, "ground_state": {"method": "r²SCAN", "program": "dft", "energy_above_hull_meV_per_atom": 51, "magnetic_order": "ferromagnetic"}, "notes_on_the_results": {"notes": ["By Löwdin's projections in the DFT code, Pt's d orbitals hold 9.01 electrons, and dxy + dx²−y² − (dxz + dyz)/2 − dz² is −0.05, with z along the axis of Vzz. These counts move charge from anions to cations, so they compare only between sites with like neighbours, and to about 0.03 electron. A positive imbalance makes Vzz more positive, but uneven p orbitals, which aren't counted, often outweigh it.", "The gradient at Pt is what is left of large parts that cancel.", "At Co, a coarser mesh of k-points may change the gradient by up to a quarter, or by 0.04 × 10²¹ V/m² where it is small.", "Where the asymmetry is near 1, Vzz's sign and axis say little.", "The remaining notes are on the crystal's structure and ground state.", "The crystal lies 51 meV per atom above another structure of this formula, one from Alexandria in space group I4/mmm."]}, "run_times": {"this_property": ["r²SCAN single point with electric field gradients (3 atoms, 24,000 k-points, spin-polarised): 2.5 min on 16 vCPUs (Intel Xeon).", "r²SCAN single point with electric field gradients on a coarser k-mesh as a check (3 atoms, 9,000 k-points, spin-polarised): 4.4 min on 4 vCPUs (Intel Xeon).", "r²SCAN single point (3 atoms, 4,608 k-points, spin-polarised): 2.1 min on 4 vCPUs (Intel Xeon).", "Together these used 67 vCPU-minutes."]}}